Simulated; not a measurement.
{"formula": "TiAgZn4", "space_group": "P6/mmm", "property": "optical response and colour of a metal", "method": {"name": "r²SCAN", "program": "dft", "known_error": "In our tests on 21 metals, its reflectance near 633 nm missed the measured one by 4 percentage points in the median, but by 19 to 28 in copper, TiN and AuAl₂, and in an earlier test by 38 in VN."}, "notes": ["The spectrum is that of independent particles, without local fields or spin–orbit coupling. The free electrons' damping isn't calculated, but taken as 0.1 eV. The transitions between bands are smeared by 0.1 eV, and their lifetimes, which would smooth peaks and dips, are left out.", "A reflectance is a flat surface's at normal incidence, and the colour is that of its mirror reflection in daylight. They and ε are means over polarisations. The film is free-standing and has that mean ε, and the sunlight is AM1.5G. The sphere is far smaller than the wavelength, and a value for a range is a mean over photon energy. The dip is the lowest clear local minimum from 390 to 750 nm, and its place is only rough.", "These are the figures of the magnetic order that is given, and can change much with that order. The plasma energy and colour can be far off if the moments are false.", "The lowest plasmon is taken as the first energy at which ε₁ rises through zero with an ε₂ under 2, or under 5 if that zero is sharp. The strongest peak of energy loss can lie far higher. Over 8 eV ε₁ often grazes zero, so the plasmon can be many eV wide, and another zero could have counted. Its energy hasn't been tested against measurement."], "caution": "The crystal's structure or ground state is in some doubt; see the notes after the results.", "values": {"unscreened_plasma_energy_of_free_electrons_eV": 4.94, "least_unscreened_plasma_energy_over_polarisations_eV": 4.46, "polarisation_of_plasmon_and_onset": "along c", "lowest_plasmon_eV": 13.92, "interband_onset_eV": null, "reflectance_percent": {"450 nm": 40, "550 nm": 46, "633 nm": 49, "650 nm": 49}, "permittivity_at_633_nm": {"ε1": 1.6, "ε2": 14}, "dip_in_reflectance": {"wavelength_nm": 480, "reflectance_percent": 39}, "interband_ε2": {"0.5 eV": 32, "0.75 eV": 27, "1 eV": 30, "1.25 eV": 23, "1.5 eV": 17, "2 eV": 13, "3 eV": 15, "5 eV": 9.2}, "colour_CIELAB": {"L*": 74, "a*": 3, "b*": 7, "C*": 7}, "sunlight_absorbed_by_an_opaque_piece_percent": 45, "daylight_through_a_10_nm_film_percent": 34, "width_of_hyperbolic_range_eV": 0.0, "absorption_of_a_small_sphere_in_water_um2_per_um3": {"400 to 700 nm": 15, "700 to 1350 nm": 6.9}, "mean_interband_ε2_from_800_to_2500_nm": 25}, "structure": {"cell": {"a": 4.25, "c": 5.802}, "sites": [["Ti", "1a", 0, 0, 0], ["Ag", "1b", 0, 0, 0.5], ["Zn", "4h", "1/3", "2/3", 0.2381]], "relaxed_in": "r²SCAN", "starting_structure": "a calculated one from the Alexandria database"}, "ground_state": {"method": "r²SCAN", "program": "dft", "energy_above_hull_meV_per_atom": 44, "magnetic_order": "ferromagnetic", "kind_of_order_is_decided_in_this_method": false}, "notes_on_the_results": {"notes": ["The free electrons' plasma energy is 4.94 eV (4.5 across c and 5.8 along c). The plasmon is given for light polarised along c, where the crystal conducts best. That polarisation's ε₁ first rises through zero at 2.46 eV, but with an ε₂ of 6.7 that is too damped to count as a plasmon. The lowest zero that is sharp, or has little loss, is the plasmon at 13.92 eV.", "Up to 8 eV, the mean ε₂ of the transitions between bands has a local peak of 21 at 3.2 eV. For light polarised along c, the ε₂ of the transitions between bands is already over 1 at 0.3 eV, the lowest energy that is looked at, so no onset is given. A clear window, in which it stays under 1 just above the plasmon, is looked for only where the plasmon lies under 5 eV.", "At 633 nm, by axis, ε is 6.5 + 14i across c and −8.2 + 13i along c. Depending on the polarisation, it reflects 43% across c and 63% along c, a contrast of 20 points.", "Between 0.5 and 5 eV, a small sphere of it in water absorbs with its most prominent peak at 2.36 eV, where its cross-section for each volume is 20 μm² per μm³ and ε is −2.0 + 6.8i for the polarisation that absorbs most. By 5 eV that cross-section has risen further, to 53. The sphere's plasmon needs ε₁ near −3.5 and a small ε₂.", "From 1.60 eV to 2.45 eV, ε₁ is negative for one polarisation and positive for another, and that is the widest of several such stretches. But to count as hyperbolic it has to be larger in size than ε₂ in both, and no such range is 0.05 eV wide. Within that stretch it comes nearest at 1.92 eV, where ε is 6.4 + 14i across c and −8.6 + 13i along c.", "The remaining notes are on the crystal's structure and ground state.", "The magnetic order is undecided, since the lowest states are too close to rank with confidence. DFT often gives a metal weak moments that the real one lacks, so this one's may not be real."]}, "run_times": {"this_property": ["r²SCAN single point with independent-particle optics (6 atoms, 12×12×12 k-mesh, 75 bands, k·p interpolation between the k-points, spin-polarised): 1.7 min on 4 vCPUs (AMD EPYC)."]}}